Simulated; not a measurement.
{"formula": "KH4F5", "space_group": "I4_1/a", "property": "Bader charges", "method": {"name": "r²SCAN, with Bader's analysis of the density", "program": "our DFT code", "known_error": "In our tests on over 100 crystals, our DFT code's and VASP's mean charges of an element differed by 0.01 e in the median, and by about 0.3 e at most, in perchlorates, where our DFT code's match a calculation with all the electrons."}, "notes": ["A Bader charge is not an oxidation state: in a salt it's usually smaller, and in an alloy it also counts how the atoms share the space.", "Our own script averages the atoms' charges, and gives any maximum of the density on a bond between two like atoms of a non-metal or metalloid to those atoms.", "The remaining notes are on the crystal's structure and ground state.", "The gap of a halide in r²SCAN is typically 25 to 35% too narrow, by our tests."], "caution": "The crystal's structure or ground state is in some doubt; see the notes after the results.", "structure": {"origin_choice": 2, "cell": {"a": 6.216, "c": 12.79}, "sites": [["K", "4a", 0, 0.25, 0.125], ["H", "16f", 0.1218, 0.096, 0.6885], ["F", "4b", 0, 0.25, 0.625], ["F", "16f", 0.2045, 0.4927, 0.2714]], "relaxed_in": "r²SCAN", "starting_structure": "a calculated one from the Materials Project"}, "values": {"mean_charges_e": {"K": 0.92, "H": 0.75, "F": -0.78}, "mean_basin_volumes_Å3": {"K": 19.2, "H": 1.0, "F": 17.9}}, "ground_state": {"method": "r²SCAN", "program": "our DFT code", "energy_above_hull_meV_per_atom": 0, "magnetic_order": "none"}, "notes_on_the_results": {"notes": ["The basins leave out 9% of the cell, where the density is under 0.001 electrons per bohr³.", "The remaining notes are on the crystal's structure and ground state.", "The crystal's relaxation moved far from the starting structure."]}, "run_times": {"this_property": ["Our DFT code, r²SCAN single point with Bader charges (20 atoms, 144 k-points): 13 s on 4 vCPUs (AMD EPYC)."]}}